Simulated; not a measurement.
{"material": "amorphous Si₆₇Ba₃₃ oxide", "family": "optical oxide films and glasses", "design": {"base": "Si", "second": "Ba", "second_percent": 33, "third": null, "third_percent": 0, "fourth": null, "fourth_percent": 0}, "nominal_atomic_percent": {"Ba": 12.36, "O": 62.55, "Si": 25.09}, "method": "The learned potential PET-MAD-S 1.6 cooled 6 melts of about 100 atoms (starting temperature 4000 to 4300 K) at 88 to 95 K/ps, with its pressure corrected to DFT's, to 45% of their starting temperature, and then to 300 K in a few ps. r²SCAN+rVV10 then relaxed each glass's atoms and volume at 0 K. Springs kept the hot anions from pairing. So fast a quench leaves more disorder than a real glass has, and the composition may really crystallise or unmix. VASP then calculated the cells in r²SCAN+rVV10 at one k-point, without spin. A cell counts as relaxed if no force is over 0.15 eV/Å. A learned potential proposes how the ions follow a strain or a field, and directions in which it slides are pinned. That can leave one cell's modulus a fifth too high. The moduli are Voigt's averages, an upper bound. Neighbours are counted within 1.32 times the cation's usual distance to its three nearest anions, and their means are over the cations. The mean bond length averages each kind of bond's median. The formation energy is from the elements' crystals and molecules, whose runs had their own cutoff and k-meshes, with no correction. The electrons' responses are plain r²SCAN's. The spectrum is of independent electrons on a finer mesh, with the empty bands raised by HSE06's shift. Tauc's line is fitted where α is 30,000 to 200,000 per cm, and no gap is given where it ends well below the cells' lowest transitions. The index is at 633 nm, from ε∞ in a finite field, with that spectrum's dispersion.", "check_against_measurements": {"summary": "Against measurements on dense films and bulk glasses of oxides and oxynitrides, this method's mean error, and its root-mean-square error in a change, were: density 1% low and 5% (45 cases); Young's modulus 18% low and 21% (29 cases); index 1% high and 3% (34 cases); dielectric constant κ 3% low and 37% (76 cases); Tauc gap 13% low and 23% (31 cases, and 1 with no value). Over amorphous materials of all sorts, they were 1% high and 2% for 50 bond lengths, and 1% high and 13% for 53 coordination numbers. No formation energy or thermal conductivity was compared.", "properties": {"density": {"bar": "met", "least_change_taken_as_resolved": "12%"}, "Young's modulus": {"bar": "missed, with an error in a change of 21% (23% among films), against a bar of 11% and 64% for predicting no change", "least_change_taken_as_resolved": "26%"}, "refractive index": {"bar": "missed, with an error in a change of 4.1% among films, against a bar of 3.5% and 19% for predicting no change", "least_change_taken_as_resolved": "7%"}, "dielectric constant κ": {"bar": "missed, with an error in a change of 37% (45% among films), against a bar of 15% and 90% for predicting no change", "least_change_taken_as_resolved": "57%"}, "Tauc gap": {"bar": "missed, with an error in a change of 23%, against a bar of 9% and 39% for predicting no change", "least_change_taken_as_resolved": "26%"}, "mean bond length": {"bar": "missed, with an error in a change of 2.7% among films, against a bar of 2% and 22% for predicting no change", "least_change_taken_as_resolved": "4%"}, "mean coordination number": {"bar": "missed, with an error in a change of 13% (15% among films), against a bar of 10% and 69% for predicting no change", "least_change_taken_as_resolved": "17%"}}}, "density_g_per_cm3": {"mean": 3.705, "standard_error": 0.035, "cells": 6}, "youngs_modulus_gpa": {"mean": 58.799, "standard_error": 2.104, "cells": 6}, "refractive_index": {"mean": 1.633, "standard_error": 0.005, "cells": 4}, "static_dielectric_constant": {"mean": 8.477, "standard_error": 0.104, "cells": 4}, "tauc_gap_ev": {"mean": 6.129, "standard_error": 0.051, "cells": 4}, "mean_coordination": {"mean": 5.25, "standard_error": 0.053, "cells": 6}, "mean_bond_length_angstrom": {"mean": 2.212, "standard_error": 0.012, "cells": 6}, "formation_energy_ev_per_atom": {"mean": -3.134, "standard_error": 0.004, "cells": 6}, "reuss_lower_bound_on_youngs_modulus_gpa": 52.078, "neighbours": {"Ba": {"O": {"number": 7.73, "median_distance_angstrom": 2.826}}, "O": {"Ba": {"number": 1.529, "median_distance_angstrom": 2.826}, "Si": {"number": 1.615, "median_distance_angstrom": 1.631}}, "Si": {"O": {"number": 4.027, "median_distance_angstrom": 1.631}}}, "spectrum": {"note": "Near and below the gap it includes the defect states that so fast a quench leaves.", "photon_energy_ev": [5.1, 5.6, 6.1, 6.6, 7.1, 7.6, 8.1, 8.6, 9.1], "epsilon_2": [0.0, 0.004, 0.027, 0.097, 0.251, 0.487, 0.853, 1.323, 1.778]}, "notes_on_the_results": {"remarks": ["HSE06's highest filled and lowest empty levels at Γ, which may be a defect's, lie 5.56, 5.42, 5.16, 5.57 eV apart in the cells. It puts the six levels on each side of the gap 1.08 eV further apart, on average, than r²SCAN does.", "Tauc's line is fitted to the cells' mean r²SCAN spectrum of independent electrons, raised by that much, where α is 30,000 to 200,000 cm⁻¹. α first reaches 10,000 cm⁻¹ at 6.40 eV and 100,000 cm⁻¹ at 7.65 eV.", "The cells' own indices are 1.634, 1.641, 1.640, 1.617, and those cells' mean density is 3.717 g/cm³."]}, "run_times": ["melt and quench on the learned potential PET-MAD-S 1.6 (with VASP's single points, to correct its pressure), 5 runs (99 to 101 atoms): 7,138 to 9,799 s each on 4 vCPUs (AMD EPYC).", "r²SCAN+rVV10 relaxation in VASP, 6 runs (99 to 101 atoms): 345 to 860 s each on 16 vCPUs (AMD EPYC, Intel Xeon).", "r²SCAN response to a field in VASP, 4 runs (99 to 101 atoms): 882 to 2,048 s each on 16 vCPUs (AMD EPYC, Intel Xeon).", "r²SCAN+rVV10 force constants in VASP, 4 runs (99 to 101 atoms): 624 to 961 s each on 16 vCPUs (AMD EPYC, Intel Xeon).", "r²SCAN+rVV10 elastic constants in VASP, 6 runs (99 to 101 atoms): 666 to 1,556 s each on 16 vCPUs (AMD EPYC, Intel Xeon).", "HSE06 levels in VASP, 4 runs (99 to 101 atoms): 174 to 267 s each on 16 vCPUs (AMD EPYC, Intel Xeon).", "r²SCAN optical spectrum in VASP, 4 runs (99 to 101 atoms): 443 to 633 s each on 16 vCPUs (AMD EPYC, Intel Xeon).", "melt and quench on the learned potential PET-MAD-S 1.6 (101 atoms): 3,402 s on 4 vCPUs (Intel Xeon)."]}